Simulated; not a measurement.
{"formula": "Sc4ZnGaAl2", "space_group": "R-3m", "property": "relaxed structure and formation energy", "method": {"name": "r²SCAN", "program": "dft", "known_error": "On alloys and other crystals with few anions or none in our tests, it missed measured formation enthalpies by 0.05 eV per atom and volumes by 1.5% on average. Its competing phases and elements may have used any of our builds. Put on one zero, their energies agreed within 0.13 meV per atom in nine of ten, but about one magnetic run in fifty ended in another state."}, "notes": ["A learned potential took the relaxation's first steps, and DFT finished it. No distortion of lower symmetry was looked for, except any that an order of spins or orbitals brings, so the crystal may be unstable against one.", "The hull is built from a list of measured and predicted phases of these elements, in the same method. Most of those were relaxed by a learned potential and then loosely by DFT, which in a few left the potential's cell as it was.", "In our tests the cohesive energies of 22 transition metals missed by 0.4 eV per atom on average, and a compound carries its elements' errors in proportion.", "The states at the Fermi level are averaged over about 0.1 eV.", "A label such as Sc1 counts that element's sites, in the structure's order.", "Our list of phases has no other structure of this formula, so none was compared."], "structure": {"cell": {"a": 4.745, "c": 23.261}, "sites": [["Sc", "6c", 0, 0, 0.1249], ["Sc", "6c", 0, 0, 0.375], ["Zn", "3a", 0, 0, 0], ["Ga", "3b", 0, 0, 0.5], ["Al", "6c", 0, 0, 0.2518]], "relaxed_in": "r²SCAN", "before_relaxation": {"source": "a calculated one from the Alexandria database", "space_group": "R-3m", "cell": {"a": 4.762, "c": 23.321}, "sites": [["Sc", "6c", 0, 0, 0.1249], ["Sc", "6c", 0, 0, 0.375], ["Zn", "3a", 0, 0, 0], ["Ga", "3b", 0, 0, 0.5], ["Al", "6c", 0, 0, 0.2518]]}}, "values": {"formation_energy_eV_per_atom": -0.497, "energy_above_hull_meV_per_atom": 26, "cohesive_energy_eV_per_atom": 3.95, "band_gap_eV": 0.0, "states_at_fermi_level_per_eV_per_atom": 0.42, "unenhanced_sommerfeld_coefficient_mJ_per_K2_per_mol_of_atoms": 1.0, "density_g_per_cm3": 4.05, "volume_Å3_per_atom": 18.9, "magnetic_order": "none", "dimensions_of_bonding": 3, "is_polar": false, "nearest_neighbours_Å": {"Sc–Al": 2.87, "Sc–Zn": 2.9, "Sc–Ga": 2.91}, "neighbours": {"Sc1": "1 Zn at 2.90 Å, 3 Ga at 2.91 Å, 4 Al (3 at 2.92 and 1 at 2.95 Å) and 6 Sc (3 at 3.35 and 3 at 3.36 Å)", "Sc2": "4 Al (1 at 2.87 and 3 at 2.89 Å), 3 Zn at 2.91 Å, 1 Ga at 2.91 Å and 6 Sc (3 at 3.35 and 3 at 3.36 Å)", "Zn": "8 Sc (2 at 2.90 and 6 at 2.91 Å)", "Ga": "8 Sc at 2.91 Å [cube]", "Al": "8 Sc at 2.87 to 2.95 Å"}, "shortest_distances_of_other_pairs_Å": {"Zn–Al": 3.33, "Ga–Al": 3.38}, "lowest_mixture_of_other_formulas": [{"formula": "Sc3Ga2", "space_group": "I4/mcm", "share_of_atoms": 0.312, "formation_energy_eV_per_atom": -0.643, "structure_is_from": "the Materials Project"}, {"formula": "Sc4Zn3Al", "space_group": "R-3m", "share_of_atoms": 0.25, "formation_energy_eV_per_atom": -0.428, "structure_is_from": "Alexandria"}, {"formula": "Sc4ZnAl3", "space_group": "R-3m", "share_of_atoms": 0.25, "formation_energy_eV_per_atom": -0.463, "structure_is_from": "Alexandria"}, {"formula": "ScAl2", "space_group": "Fd-3m", "share_of_atoms": 0.188, "formation_energy_eV_per_atom": -0.53, "structure_is_from": "the Materials Project"}], "energy_above_that_mixture_meV_per_atom": 26}, "notes_on_the_results": {"notes": ["The formation energy is relative to hcp Sc (ferromagnetic in r²SCAN, unlike the real metal; the moments lower that metal by about 40 meV per Sc atom), hcp Zn, α-Ga and fcc Al.", "No lower state came from starting with parallel or opposed spins."]}, "run_times": {"relaxation_and_ground_state": ["The learned potential PET-MAD, first guess at the structure, which DFT may not use (8 atoms): 12 s on 4 vCPUs (AMD EPYC).", "r²SCAN single point, 9 runs (8 atoms): from 6 s (256 k-points, light settings) to 16 s (784 k-points) on 4 vCPUs (AMD EPYC), summing to 1.8 min.", "r²SCAN single point, 2 runs (16 atoms, 128 k-points, spin-polarised, light settings): 6 to 7 s each on 16 vCPUs (AMD EPYC).", "r²SCAN relaxation (8 atoms, 256 k-points, 5 steps): 16 s on 4 vCPUs (AMD EPYC).", "r²SCAN single point with band energies (8 atoms, 338 k-points, bands at 154 k-points): 8 s on 16 vCPUs (AMD EPYC).", "Together these used 15 vCPU-minutes."]}}